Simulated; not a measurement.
{"material": "Si₀.₀₉₃₇₅Ge₀.₉₀₆₂₅/AlAs₀.₉₃₇₅Sb₀.₀₆₂₅ on GaAs(110)", "family": "junctions between semiconductors of different families", "design": {"substrate": "GaAs", "face": "110", "first": "Si0.09375Ge0.90625", "second": "AlAs0.9375Sb0.0625"}, "junction": "Si₀.₀₉₃₇₅Ge₀.₉₀₆₂₅/AlAs₀.₉₃₇₅Sb₀.₀₆₂₅ on GaAs(110)", "substrate": "GaAs", "face": "110", "method": "VASP. Each layer is strained to the substrate's lattice and relaxed in r²SCAN+rVV10. Its band edges are HSE06's, plus the shift that spin–orbit coupling gives the valence edge in r²SCAN. A superlattice of the two, relaxed in r²SCAN, lines them up. An alloy's conduction edge is the centre of its lowest unfolded valley. Its valence edge comes from the centre of its cell's three top levels, split again by the standard three-band formula, with its parents' calculated splitting under this strain and the cell's own strength of spin–orbit coupling.", "check_against_measurements": {"summary": "Against 14 measured junctions between families, the barrier for holes missed by 0.38 eV on average and by up to 0.75. Ten have germanium or its tin alloy as one side, six of them from one laboratory, and all ten steps came out too large in size. Only two join a III–V to a II–VI, and both came out about 0.2 eV too small. The other two, with silicon and copper chloride, came out 0.6 eV too small, and silicon-rich layers were left out of these rules after that was seen. Ten were measured on (001), where the offset depends on the interface's make-up, and all were calculated on (110). Barriers for electrons missed by 0.34 on average, their changes were no better than predicting none, and the gaps weren't scored.", "properties": {"barrier for holes": {"bar": "missed, with values 0.38 eV off on average against a bar of 0.34, though its error in a change is 0.17 where predicting no change has 0.49", "least_change_taken_as_resolved": "0.65 eV"}}, "failed": {"barrier for electrons": "an error in a change of 0.34 eV, against a bar of 0.17 and 0.33 for predicting no change"}}, "limits": "The atoms are at rest and the interfaces abrupt. Each layer is taken as coherent and uniform, whether or not it could be grown so. This method's gaps are mostly too small, by up to about 0.3 eV in cubic III–V compounds, 0.5 in cubic II–VI ones and 0.9 in ZnO, so it can close a narrow gap that is really open. Real interfaces between families mix and dope each other, which is left out. Against the centre of the top levels in cells of 256 atoms, in r²SCAN without spin–orbit coupling, an alloy's valence edge was mostly within 0.04 eV, but up to 0.12 too low in alloys of very unlike anions, whose highest, partly localised level lay up to 0.18 above it. The small cell also mixes the valleys, so the conduction edge can lie 0.3 eV above the cell's lowest level, and is then uncertain by about 0.1.", "definition": "A barrier is the step in energy that a carrier meets in passing from the first layer into the second, as the mean of the superlattice's two interfaces. For electrons it is the second layer's conduction edge less the first's, and for holes the first layer's valence edge less the second's.", "barriers_eV": {"HSE06": {"electrons": -0.02, "holes": 1.064}, "HSE06 with spin–orbit coupling": {"electrons": -0.02, "holes": 1.04}}, "alignment_as_calculated": "of type II, with electrons in the second layer and holes in the first, whose edges lie 0.73 eV apart, though its smaller barrier is near enough to zero for the method's error to change the type", "first_layer": {"material": "Si0.09375Ge0.90625", "cell": "one special quasirandom structure of 32 atoms", "unstrained_a_by_Vegards_law_A": 5.63, "mean_strain_in_plane_percent": 0.37, "strain_along_growth_axis_percent": -0.21, "mean_tensile_stress_in_plane_GPa": 0.7, "mean_bond_lengths_A": {"Ge–Ge": 2.449, "Si–Ge": 2.413, "Si–Si": 2.371}, "band_gap_eV": {"HSE06": 0.821, "HSE06 with spin–orbit coupling": 0.745}, "HSE06_valleys_above_conduction_edge_eV": {"L": [0.02, 0.0, 0.06, 0.07], "Δ": [0.19, 0.19, 0.2], "Γ": [0.26], "X": [0.32, 0.34, 0.31]}, "splitting_of_top_two_valence_bands_from_its_parents_under_this_strain_eV": 0.031, "small_cells_own_highest_level_above_the_valence_edge_eV": 0.005, "structure_before_relaxing": {"cell_A": [[7.992, 0.0, 0.0], [0.0, 11.302, 0.0], [0.0, 0.0, 7.944]], "symbols": ["Si", "Si", "Ge", "Ge", "Ge", "Ge", "Si", "Ge", "Ge", "Ge", "Ge", "Ge", "Ge", "Ge", "Ge", "Ge", "Ge", "Ge", "Ge", "Ge", "Ge", "Ge", "Ge", "Ge", "Ge", "Ge", "Ge", "Ge", "Ge", "Ge", "Ge", "Ge"], "positions_A": [[0.0, 0.0, 0.993], [0.0, 1.413, 2.979], [1.998, 2.826, 2.979], [1.998, 4.238, 0.993], [0.0, 0.0, 4.965], [0.0, 1.413, 6.951], [1.998, 2.826, 6.951], [1.998, 4.238, 4.965], [0.0, 5.651, 0.993], [0.0, 7.064, 2.979], [1.998, 8.476, 2.979], [1.998, 9.889, 0.993], [0.0, 5.651, 4.965], [0.0, 7.064, 6.951], [1.998, 8.476, 6.951], [1.998, 9.889, 4.965], [3.996, 0.0, 0.993], [3.996, 1.413, 2.979], [5.994, 2.826, 2.979], [5.994, 4.238, 0.993], [3.996, 0.0, 4.965], [3.996, 1.413, 6.951], [5.994, 2.826, 6.951], [5.994, 4.238, 4.965], [3.996, 5.651, 0.993], [3.996, 7.064, 2.979], [5.994, 8.476, 2.979], [5.994, 9.889, 0.993], [3.996, 5.651, 4.965], [3.996, 7.064, 6.951], [5.994, 8.476, 6.951], [5.994, 9.889, 4.965]]}, "structure_after_relaxing": {"cell_A": [[7.992, 0.0, 0.0], [0.0, 11.302, 0.0], [0.0, 0.0, 7.946]], "symbols": ["Si", "Si", "Ge", "Ge", "Ge", "Ge", "Si", "Ge", "Ge", "Ge", "Ge", "Ge", "Ge", "Ge", "Ge", "Ge", "Ge", "Ge", "Ge", "Ge", "Ge", "Ge", "Ge", "Ge", "Ge", "Ge", "Ge", "Ge", "Ge", "Ge", "Ge", "Ge"], "positions_A": [[0.004, 0.027, 1.015], [0.001, 1.393, 2.953], [1.967, 2.794, 2.975], [1.994, 4.21, 0.97], [0.004, 0.028, 4.943], [0.028, 1.415, 6.98], [1.993, 2.817, 6.956], [1.99, 4.204, 4.989], [0.005, 5.641, 0.989], [0.005, 7.059, 2.98], [1.994, 8.481, 2.976], [1.966, 9.921, 0.998], [0.005, 5.641, 4.97], [-0.0, 7.066, 6.952], [1.989, 8.488, 6.957], [1.992, 9.898, 4.962], [3.991, 0.004, 0.989], [3.995, 1.415, 2.979], [6.026, 2.794, 2.974], [5.998, 4.234, 0.996], [3.991, 0.004, 4.97], [3.968, 1.438, 6.953], [5.999, 2.816, 6.956], [6.003, 4.227, 4.961], [3.991, 5.636, 0.993], [3.991, 7.065, 2.976], [5.998, 8.481, 2.976], [6.025, 9.928, 0.994], [3.992, 5.635, 4.966], [3.996, 7.073, 6.956], [6.002, 8.489, 6.957], [5.999, 9.905, 4.966]]}}, "second_layer": {"material": "AlAs0.9375Sb0.0625", "cell": "one special quasirandom structure of 32 atoms", "unstrained_a_by_Vegards_law_A": 5.697, "mean_strain_in_plane_percent": -0.81, "strain_along_growth_axis_percent": 0.52, "mean_tensile_stress_in_plane_GPa": -1.3, "mean_bond_lengths_A": {"Al–As": 2.45, "Al–Sb": 2.587}, "band_gap_eV": {"HSE06": 1.865, "HSE06 with spin–orbit coupling": 1.765}, "HSE06_valleys_above_conduction_edge_eV": {"X": [0.05, 0.05, 0.0], "Δ": [0.19, 0.19, 0.14], "L": [0.89, 0.89, 0.77, 0.77], "Γ": [0.84]}, "splitting_of_top_two_valence_bands_from_its_parents_under_this_strain_eV": 0.066, "small_cells_own_highest_level_above_the_valence_edge_eV": 0.004, "structure_before_relaxing": {"cell_A": [[7.992, 0.0, 0.0], [0.0, 11.302, 0.0], [0.0, 0.0, 8.096]], "symbols": ["Al", "As", "Al", "As", "Al", "As", "Al", "As", "Al", "As", "Al", "As", "Al", "As", "Al", "As", "Al", "As", "Al", "As", "Al", "As", "Al", "As", "Al", "As", "Al", "As", "Al", "As", "Al", "Sb"], "positions_A": [[0.0, 0.0, 1.012], [0.0, 1.413, 3.036], [1.998, 2.826, 3.036], [1.998, 4.238, 1.012], [0.0, 0.0, 5.06], [0.0, 1.413, 7.084], [1.998, 2.826, 7.084], [1.998, 4.238, 5.06], [0.0, 5.651, 1.012], [0.0, 7.064, 3.036], [1.998, 8.476, 3.036], [1.998, 9.889, 1.012], [0.0, 5.651, 5.06], [0.0, 7.064, 7.084], [1.998, 8.476, 7.084], [1.998, 9.889, 5.06], [3.996, 0.0, 1.012], [3.996, 1.413, 3.036], [5.994, 2.826, 3.036], [5.994, 4.238, 1.012], [3.996, 0.0, 5.06], [3.996, 1.413, 7.084], [5.994, 2.826, 7.084], [5.994, 4.238, 5.06], [3.996, 5.651, 1.012], [3.996, 7.064, 3.036], [5.994, 8.476, 3.036], [5.994, 9.889, 1.012], [3.996, 5.651, 5.06], [3.996, 7.064, 7.084], [5.994, 8.476, 7.084], [5.994, 9.889, 5.06]]}, "structure_after_relaxing": {"cell_A": [[7.992, 0.0, 0.0], [0.0, 11.302, 0.0], [0.0, 0.0, 8.099]], "symbols": ["Al", "As", "Al", "As", "Al", "As", "Al", "As", "Al", "As", "Al", "As", "Al", "As", "Al", "As", "Al", "As", "Al", "As", "Al", "As", "Al", "As", "Al", "As", "Al", "As", "Al", "As", "Al", "Sb"], "positions_A": [[0.006, 0.006, 1.012], [0.015, 1.436, 3.017], [1.998, 2.857, 3.022], [1.998, 4.232, 1.012], [0.097, 0.092, 5.062], [0.015, 1.436, 7.107], [1.998, 2.857, 7.101], [1.998, 4.234, 5.062], [0.015, 5.631, 1.012], [0.021, 7.029, 3.022], [1.998, 8.482, 3.032], [1.998, 9.883, 1.012], [0.0, 5.652, 5.062], [0.021, 7.029, 7.102], [1.998, 8.482, 7.092], [1.998, 9.878, 5.062], [3.99, 0.006, 1.012], [3.981, 1.436, 3.017], [5.994, 2.836, 3.037], [5.994, 4.232, 1.012], [3.899, 0.092, 5.062], [3.981, 1.436, 7.107], [5.994, 2.836, 7.087], [5.994, 4.233, 5.062], [3.981, 5.631, 1.012], [3.975, 7.029, 3.022], [5.994, 8.397, 2.939], [5.994, 9.89, 1.012], [3.996, 5.652, 5.062], [3.975, 7.029, 7.102], [5.994, 8.397, 7.185], [5.994, 9.882, 5.062]]}}, "superlattice_before_relaxing": {"cell_A": [[7.992, 0.0, 0.0], [0.0, 11.302, 0.0], [0.0, 0.0, 32.088]], "symbols": ["Si", "Si", "Ge", "Ge", "Ge", "Ge", "Si", "Ge", "Ge", "Ge", "Ge", "Ge", "Ge", "Ge", "Ge", "Ge", "Ge", "Ge", "Ge", "Ge", "Ge", "Ge", "Ge", "Ge", "Ge", "Ge", "Ge", "Ge", "Ge", "Ge", "Ge", "Ge", "Si", "Si", "Ge", "Ge", "Ge", "Ge", "Si", "Ge", "Ge", "Ge", "Ge", "Ge", "Ge", "Ge", "Ge", "Ge", "Ge", "Ge", "Ge", "Ge", "Ge", "Ge", "Ge", "Ge", "Ge", "Ge", "Ge", "Ge", "Ge", "Ge", "Ge", "Ge", "Al", "As", "Al", "As", "Al", "As", "Al", "As", "Al", "As", "Al", "As", "Al", "As", "Al", "As", "Al", "As", "Al", "As", "Al", "As", "Al", "As", "Al", "As", "Al", "As", "Al", "As", "Al", "Sb", "Al", "As", "Al", "As", "Al", "As", "Al", "As", "Al", "As", "Al", "As", "Al", "As", "Al", "As", "Al", "As", "Al", "As", "Al", "As", "Al", "As", "Al", "As", "Al", "As", "Al", "As", "Al", "Sb"], "positions_A": [[0.004, 0.027, 1.015], [0.001, 1.393, 2.953], [1.967, 2.794, 2.975], [1.994, 4.21, 0.97], [0.004, 0.028, 4.943], [0.028, 1.415, 6.98], [1.993, 2.817, 6.956], [1.99, 4.204, 4.989], [0.005, 5.641, 0.989], [0.005, 7.059, 2.98], [1.994, 8.481, 2.976], [1.966, 9.921, 0.998], [0.005, 5.641, 4.97], [7.991, 7.066, 6.952], [1.989, 8.488, 6.957], [1.992, 9.898, 4.962], [3.991, 0.004, 0.989], [3.995, 1.415, 2.979], [6.026, 2.794, 2.974], [5.998, 4.234, 0.996], [3.991, 0.004, 4.97], [3.968, 1.438, 6.953], [5.999, 2.816, 6.956], [6.003, 4.227, 4.961], [3.991, 5.636, 0.993], [3.991, 7.065, 2.976], [5.998, 8.481, 2.976], [6.025, 9.928, 0.994], [3.992, 5.635, 4.966], [3.996, 7.073, 6.956], [6.002, 8.489, 6.957], [5.999, 9.905, 4.966], [0.004, 0.027, 8.961], [0.001, 1.393, 10.899], [1.967, 2.794, 10.92], [1.994, 4.21, 8.915], [0.004, 0.028, 12.888], [0.028, 1.415, 14.925], [1.993, 2.817, 14.902], [1.99, 4.204, 12.934], [0.005, 5.641, 8.935], [0.005, 7.059, 10.925], [1.994, 8.481, 10.921], [1.966, 9.921, 8.944], [0.005, 5.641, 12.915], [7.991, 7.066, 14.898], [1.989, 8.488, 14.903], [1.992, 9.898, 12.908], [3.991, 0.004, 8.935], [3.995, 1.415, 10.924], [6.026, 2.794, 10.92], [5.998, 4.234, 8.942], [3.991, 0.004, 12.915], [3.968, 1.438, 14.899], [5.999, 2.816, 14.901], [6.003, 4.227, 12.907], [3.991, 5.636, 8.938], [3.991, 7.065, 10.921], [5.998, 8.481, 10.921], [6.025, 9.928, 8.94], [3.992, 5.635, 12.912], [3.996, 7.073, 14.902], [6.002, 8.489, 14.903], [5.999, 9.905, 12.912], [0.006, 0.006, 16.903], [0.015, 1.436, 18.908], [1.998, 2.857, 18.913], [1.998, 4.232, 16.903], [0.097, 0.092, 20.953], [0.015, 1.436, 22.998], [1.998, 2.857, 22.992], [1.998, 4.234, 20.953], [0.015, 5.631, 16.903], [0.021, 7.029, 18.913], [1.998, 8.482, 18.923], [1.998, 9.883, 16.903], [0.0, 5.652, 20.953], [0.021, 7.029, 22.993], [1.998, 8.482, 22.983], [1.998, 9.878, 20.953], [3.99, 0.006, 16.903], [3.981, 1.436, 18.908], [5.994, 2.836, 18.928], [5.994, 4.232, 16.903], [3.899, 0.092, 20.953], [3.981, 1.436, 22.998], [5.994, 2.836, 22.978], [5.994, 4.233, 20.953], [3.981, 5.631, 16.903], [3.975, 7.029, 18.913], [5.994, 8.397, 18.83], [5.994, 9.89, 16.903], [3.996, 5.652, 20.953], [3.975, 7.029, 22.993], [5.994, 8.397, 23.076], [5.994, 9.882, 20.953], [0.006, 0.006, 25.002], [0.015, 1.436, 27.006], [1.998, 2.857, 27.012], [1.998, 4.232, 25.002], [0.097, 0.092, 29.051], [0.015, 1.436, 31.096], [1.998, 2.857, 31.091], [1.998, 4.234, 29.051], [0.015, 5.631, 25.002], [0.021, 7.029, 27.011], [1.998, 8.482, 27.021], [1.998, 9.883, 25.002], [0.0, 5.652, 29.051], [0.021, 7.029, 31.091], [1.998, 8.482, 31.081], [1.998, 9.878, 29.051], [3.99, 0.006, 25.002], [3.981, 1.436, 27.006], [5.994, 2.836, 27.026], [5.994, 4.232, 25.002], [3.899, 0.092, 29.051], [3.981, 1.436, 31.096], [5.994, 2.836, 31.076], [5.994, 4.233, 29.051], [3.981, 5.631, 25.002], [3.975, 7.029, 27.011], [5.994, 8.397, 26.928], [5.994, 9.89, 25.002], [3.996, 5.652, 29.051], [3.975, 7.029, 31.091], [5.994, 8.397, 31.174], [5.994, 9.882, 29.051]]}, "superlattice_after_relaxing": {"cell_A": [[7.992, 0.0, 0.0], [0.0, 11.302, 0.0], [0.0, 0.0, 32.088]], "symbols": ["Si", "Si", "Ge", "Ge", "Ge", "Ge", "Si", "Ge", "Ge", "Ge", "Ge", "Ge", "Ge", "Ge", "Ge", "Ge", "Ge", "Ge", "Ge", "Ge", "Ge", "Ge", "Ge", "Ge", "Ge", "Ge", "Ge", "Ge", "Ge", "Ge", "Ge", "Ge", "Si", "Si", "Ge", "Ge", "Ge", "Ge", "Si", "Ge", "Ge", "Ge", "Ge", "Ge", "Ge", "Ge", "Ge", "Ge", "Ge", "Ge", "Ge", "Ge", "Ge", "Ge", "Ge", "Ge", "Ge", "Ge", "Ge", "Ge", "Ge", "Ge", "Ge", "Ge", "Al", "As", "Al", "As", "Al", "As", "Al", "As", "Al", "As", "Al", "As", "Al", "As", "Al", "As", "Al", "As", "Al", "As", "Al", "As", "Al", "As", "Al", "As", "Al", "As", "Al", "As", "Al", "Sb", "Al", "As", "Al", "As", "Al", "As", "Al", "As", "Al", "As", "Al", "As", "Al", "As", "Al", "As", "Al", "As", "Al", "As", "Al", "As", "Al", "As", "Al", "As", "Al", "As", "Al", "As", "Al", "Sb"], "positions_A": [[0.003, 0.058, 1.04], [-0.001, 1.478, 2.941], [1.965, 2.874, 2.996], [1.994, 4.258, 0.989], [0.003, 0.108, 4.933], [0.03, 1.496, 6.97], [1.993, 2.899, 6.971], [1.99, 4.28, 5.005], [0.007, 5.662, 1.042], [-0.0, 7.164, 2.974], [1.994, 8.582, 2.968], [1.954, 9.953, 0.939], [0.007, 5.722, 4.957], [7.992, 7.143, 6.947], [1.989, 8.568, 6.964], [1.992, 9.979, 4.966], [3.996, 0.016, 1.013], [3.999, 1.502, 2.959], [6.028, 2.885, 2.968], [5.999, 4.256, 0.943], [3.991, 0.087, 4.959], [3.966, 1.52, 6.947], [6.0, 2.898, 6.962], [6.003, 4.306, 4.963], [3.99, 5.653, 1.054], [3.997, 7.17, 2.972], [5.998, 8.588, 3.012], [6.04, 9.947, 0.984], [3.991, 5.716, 4.954], [3.996, 7.15, 6.951], [6.003, 8.567, 6.976], [5.998, 9.99, 4.999], [0.004, 0.108, 8.951], [0.002, 1.473, 10.884], [1.966, 2.874, 10.935], [1.994, 4.289, 8.929], [0.004, 0.122, 12.872], [0.036, 1.454, 14.932], [1.998, 2.842, 14.869], [1.991, 4.292, 12.949], [0.006, 5.721, 8.932], [0.006, 7.137, 10.925], [1.994, 8.562, 10.939], [1.965, 10.001, 8.955], [0.008, 5.735, 12.924], [7.987, 7.093, 14.952], [1.995, 8.498, 14.87], [1.993, 9.992, 12.927], [3.992, 0.085, 8.932], [3.994, 1.495, 10.924], [6.027, 2.874, 10.938], [5.998, 4.313, 8.954], [3.992, 0.099, 12.922], [3.96, 1.457, 14.957], [5.994, 2.836, 14.876], [6.002, 4.322, 12.927], [3.99, 5.715, 8.934], [3.991, 7.145, 10.915], [5.999, 8.56, 10.93], [6.027, 10.008, 8.952], [3.989, 5.725, 12.906], [4.001, 7.091, 14.936], [5.996, 8.508, 14.835], [5.999, 10.002, 12.909], [0.008, -0.033, 16.907], [0.018, 1.364, 18.935], [1.998, 2.781, 18.902], [1.998, 4.162, 16.863], [0.097, 0.015, 20.968], [0.014, 1.36, 23.009], [1.997, 2.779, 22.981], [1.997, 4.16, 20.943], [0.007, 5.595, 16.899], [0.025, 6.939, 18.941], [1.998, 8.39, 18.94], [1.999, 9.832, 16.951], [-0.001, 5.574, 20.973], [0.02, 6.959, 23.0], [1.997, 8.407, 22.979], [1.997, 9.804, 20.955], [3.988, -0.031, 16.923], [3.978, 1.365, 18.945], [5.994, 2.751, 18.948], [5.993, 4.182, 16.945], [3.898, 0.014, 20.971], [3.981, 1.362, 23.006], [5.994, 2.758, 22.976], [5.994, 4.16, 20.961], [3.988, 5.598, 16.892], [3.97, 6.939, 18.939], [5.994, 8.296, 18.801], [5.993, 9.84, 16.9], [3.996, 5.574, 20.972], [3.975, 6.958, 23.001], [5.994, 8.326, 23.057], [5.993, 9.803, 20.92], [0.006, -0.069, 25.01], [0.014, 1.36, 27.017], [1.998, 2.778, 26.991], [1.997, 4.157, 24.986], [0.097, -0.0, 29.058], [0.017, 1.372, 31.107], [1.995, 2.827, 31.092], [1.997, 4.154, 29.021], [0.014, 5.557, 25.0], [0.02, 6.956, 27.004], [1.998, 8.403, 26.995], [1.998, 9.811, 24.989], [-0.0, 5.565, 29.032], [0.02, 6.979, 31.052], [1.99, 8.455, 31.069], [1.999, 9.798, 29.009], [3.99, -0.071, 25.0], [3.982, 1.362, 26.997], [5.994, 2.758, 27.002], [5.994, 4.159, 24.989], [3.897, 0.006, 29.031], [3.977, 1.396, 31.05], [5.995, 2.794, 31.055], [5.994, 4.155, 29.012], [3.981, 5.556, 25.003], [3.975, 6.954, 27.01], [5.993, 8.322, 26.911], [5.994, 9.816, 24.986], [3.996, 5.571, 29.047], [3.976, 6.991, 31.073], [6.003, 8.358, 31.201], [5.991, 9.797, 29.04]]}, "run_times": ["r²SCAN+rVV10 relaxation of a strained layer in VASP, 2 runs (32 atoms): 1,054 to 2,188 s each on 16 vCPUs (AMD EPYC, Intel Xeon).", "r²SCAN and HSE06 levels of a strained layer in VASP, 2 runs (32 atoms): 622 to 3,160 s each on 16 vCPUs (AMD EPYC, Intel Xeon).", "r²SCAN levels of a strained layer, without and with spin–orbit coupling, in VASP, 2 runs (32 atoms): 357 to 796 s each on 16 vCPUs (AMD EPYC, Intel Xeon).", "r²SCAN relaxation of the superlattice in VASP (128 atoms): 1,135 s on 60 vCPUs (AMD EPYC)."]}